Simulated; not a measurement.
{"formula": "Y2O3", "space_group": "P-3m1", "property": "point defect", "of": {"defect": "F on O's site", "site": ["O", "2d", "1/3", "2/3", 0.6467]}, "method": {"name": "DD-RSH-CAM supercell at one k-point, with the atoms held where r²SCAN left them after a search in PBEsol, and corrected for its size", "program": "VASP 6.6.1, with our DFT code for the band gap and the permittivities, and pydefect 0.10.1 for the correction", "known_error": "Seventeen donors' levels were 0.19 eV from measured ones on average, but the six deeper than 0.1 eV were 0.4 off and the worst 1.7."}, "notes": ["Charges from +1 to −1 were calculated, in a supercell of 70 atoms whose images lie 9.7 Å apart. There, at one mean-value k-point, away from Γ, VASP relaxed eleven defect structures with PBEsol, and then, with r²SCAN, the best at each charge that the defect held. A relaxation stops, often at its first step in the second functional, once it is predicted to gain under 4 meV more in the first or 8 meV in the second, and that gain is counted. One that runs out of steps may have up to 50 meV left. The size correction (after Kumagai and Oba) uses a static permittivity of 18.7 to 19.1 by axis. Of two sites it is on the one that is lowest at a charge of +1, by 0.02 eV in PBEsol. Its other charges were started only there, and on another site its levels may differ.", "Only the nearest neighbours are listed, so longer bonds may be left out.", "In our tests on nine oxides of Zn, Cd or main-group metals, DD-RSH-CAM's gap was always wider than the measured one, by 0.7 eV on average. So this gap may be too wide, and levels may lie nearer one edge or both than is given.", "The remaining notes are on the crystal's structure and ground state.", "The gap in r²SCAN is typically 20 to 30% too narrow, by our tests."], "caution": "Some of these results are doubtful; see the notes after them.", "values": {"host_band_gap_eV": 7.01, "stable_charges": null, "transition_levels": [{"charges": "+1/-1", "above_valence_band_eV": null, "below_conduction_band_eV": null}]}, "structure": {"cell": {"a": 3.656, "c": 5.847}, "sites": [["Y", "2d", "1/3", "2/3", 0.2492], ["O", "1a", 0, 0, 0], ["O", "2d", "1/3", "2/3", 0.6467]], "relaxed_in": "r²SCAN", "starting_structure": "a calculated one from the Open Quantum Materials Database"}, "ground_state": {"method": "r²SCAN", "program": "our DFT code", "energy_above_hull_meV_per_atom": 55, "magnetic_order": "none"}, "notes_on_the_results": {"notes": ["VASP then ran DD-RSH-CAM on two of the defect's structures and on the perfect cell, with the atoms held. Those are the states that were stable in r²SCAN or might become so, and the hybrid hasn't tested any other charge. The valence-band top is the perfect cell's highest level, moved by r²SCAN's step from its k-point to the true top, and the gap of 7.0 eV is DD-RSH-CAM's by our DFT code. DD-RSH-CAM's share of exact exchange falls from 100% at short range to 24% at long range, which is the inverse of the crystal's electronic permittivity, and is half way between at 0.3 Å.", "As the Fermi level rises through the gap, the defect's charge seems to go from +1 to −1. (+1/−1) isn't settled: at a charge of 0, the search for a trapped electron found only one that has at most a quarter of its orbital on any one atom, and whose depth this method can't give. Whatever that state's energy, the charges +1 and −1 cross 6.16 eV above the valence-band top and 0.85 eV below the conduction-band bottom, so the donor level is at least that deep. The charge of −1 may not be stable at all, since the state at a charge of 0 may lie lower.", "Counting from the valence-band top, the study from r²SCAN's energies, in HSE06's gap of 5.7 eV, has (+1/−1) unsettled at 5.30 eV. Not all of that study's levels are settled.", "At a charge of +1, it has 4 Y at 2.28 to 2.54 Å and 3 O at 2.66 Å, where O had 4 Y at 2.20 to 2.32 Å and 3 O at 2.72 Å. At a charge of −1, it has 4 Y at 2.27 to 2.66 Å and 4 O at 2.58 to 2.77 Å, where O had 4 Y at 2.20 to 2.32 Å and 4 O at 2.72 to 2.95 Å.", "The remaining notes are on the crystal's structure and ground state.", "The crystal lies 55 meV per atom above another structure of this formula, a measured one (COD 1513300) in space group Ia-3."]}, "run_times": {"this_property": ["Our DFT code, r²SCAN DFPT permittivity and Born charges with their ground state (5 atoms, 196 k-points, further k-points of its own for the field's response): 10 s on 4 vCPUs (Intel Xeon Platinum 8488C).", "Our DFT code, RPA@r²SCAN dielectric matrix at one q-point with its ground state (5 atoms, 9 k-points, 607 empty bands, 150 eV screening cutoff): 4 s on 4 vCPUs (AMD EPYC).", "Our DFT code, DD-RSH-CAM single point (5 atoms, 100 k-points): 10 s on 16 vCPUs (AMD EPYC).", "Our DFT code, DD-RSH-CAM's screened stand-in single point with band energies (5 atoms, 100 k-points, bands at 2 k-points): 15 s on 16 vCPUs (AMD EPYC).", "Our DFT code, r²SCAN single point (5 atoms, 196 k-points): 2 s on 4 vCPUs (AMD EPYC 9R45).", "Our DFT code, HSE06 single point with band energies (5 atoms, 100 k-points, bands at 2 k-points): 12 s on 16 vCPUs (AMD EPYC).", "Our DFT code, r²SCAN single point with band energies (5 atoms, 320 k-points, bands at 4 k-points): 6 s on 4 vCPUs (AMD EPYC).", "Our DFT code, r²SCAN DFPT Γ-point phonons, permittivity and Born charges with their ground state (5 atoms, 196 k-points, further k-points of its own for the field's response): 24 s on 4 vCPUs (Intel Xeon Platinum 8175M).", "pydefect, finite-size charge corrections, 19 runs: 2 to 4 s each on 4 vCPUs, summing to 51 s.", "Its runs, timed or not, include those on the perfect crystal, and the semilocal search for the defect's structures."]}}